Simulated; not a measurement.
{"material": "amorphous SiO₂/largely crystalline HfO₂ with an oxide layer of 75% P and 25% Pr", "family": "dipole layers between amorphous silica and largely crystalline hafnia", "design": {"dopant": "P", "codopant": "Pr", "share": 25}, "added_cations_1e14_per_cm2": {"P": 5.44, "Pr": 1.81}, "method": "Learned potentials made this structure. NEP89 quenched the two films, and PET-MAD relaxed them, and then, with every mass set to 25 u, melted the middle of the stack at 5000 K, held it at 3200 K for 4.5 ps, cooled it to 1400 K in 9 ps and then to 100 K, and relaxed it. r²SCAN in our DFT code at 500 eV (PAW, Γ point, dipole correction) then relaxed it for up to 12 steps, towards 0.12 eV/Å. Atoms tagged 0 stayed where the potentials put them, and those tagged 2 moved as one body. The undoped stacks' and crystalline oxides' values were calculated beforehand in our DFT code, with the same PAW files. A threshold shift is the vacuum step of a blank, which is the same stack with a layer of HfO₂, less this stack's. The learned potential is poor for open 4f shells, so it melted La in place of Pr, and only the DFT relaxation tells the two apart. There Pr is trivalent, with its 4f electrons held in the core, so their levels are left out of the gap. In trials with P alone, no chain of bonds joined the silica to the hafnia in 3 of 16 cells. The shift of such a cell is that of two separate faces with the oxide between them, and not of a bonded gate stack.", "check_against_measurements": "This method missed its check: for six elements, differences between mean shifts were 0.32 V off, where 0.25 was allowed and predicting no change gives 0.44. That supports a large change's direction, and not its size. The other quantities are unchecked. No measured shift was compared for P. No measured shift was compared for Pr.", "limits": "There is no silicon channel, gate metal or fixed charge, and the layer was put at the interface by hand. The potentials have no explicit long-range electrostatics. PET-MAD's energies favour large dipoles more than r²SCAN's do, so it probably exaggerates differences between layers. The slab's free faces can set its gap. The melt's height is fixed by an assumed volume for each oxide, which the added thickness mostly repeats.", "note": "This is one small glass. Its step scatters from glass to glass by 0.6 to 1.2 V, depending on the layer, so only the mean of many is a prediction. A state's shares are as our DFT code divides it among the atoms, and another division would give other shares.", "caution": "Some of these results are doubtful; see the notes after them.", "zero_of_the_shifts": "The blank only adds HfO₂ to HfO₂, which should shift nothing, yet its vacuum step lies 0.26 ± 0.05 V from that of the stack with no layer, for an unknown cause. So the zero of these shifts is unsure by about that much, and those from the blank were mostly more negative than the measured ones.", "threshold_shift_of_all_cells_V": {"mean": -0.481, "standard_error": 0.098, "cells": 127, "mean_from_the_stack_with_no_layer": -0.208}, "r2SCAN": {"vacuum_step_hafnia_less_silica_eV": -1.166, "slab_gap_eV": 4.035, "highest_filled_state_shares": {"O": 0.95, "Si": 0.0, "Hf": 0.05, "P": 0.0, "Pr": 0.0}, "lowest_empty_state_shares": {"O": 0.4, "Si": 0.0, "Hf": 0.6, "P": 0.0, "Pr": 0.0}, "threshold_shift_V": -0.664, "largest_force_left_eV_per_angstrom": 0.096, "dopants": {"P": {"effective_coordination_number": 3.95, "oxygen_bond_angstrom": 1.536, "share_of_its_oxygens_on_Si": 0.13, "share_of_its_oxygens_on_Hf": 0.65}, "Pr": {"effective_coordination_number": 5.54, "oxygen_bond_angstrom": 2.414, "share_of_its_oxygens_on_Si": 0.18, "share_of_its_oxygens_on_Hf": 0.45}}, "Si_O_Si_bridges": 44, "oxygens_on_one_Si": 8, "O_O_bonds": 0}, "structure_from_the_learned_potentials": {"cell_angstrom": [10.5, 10.5, 30.0], "elements": "O O Si O O Si O O O O Si Si O Si O O Si Si Si O Si O O O Si Si O O O O Si Si O O O O Si O O O O O Si O Si Si O Si O O O O Si O O O O O O O O Si O Si Si Si O O Si O O O O O Hf O O O O O O Hf Hf Hf Hf O Hf Hf O O O O O O O Hf O Hf O O O O O O Hf O Hf Hf O O Hf O Hf O O O O O Hf Hf Hf O O Hf O O O Hf O O O Hf Hf O O Hf O O O O Hf Hf O O O P P Pr O O O P O P O O Pr P P O O O O O O O O O O O", "tags": "10011100110111100111001010010100011010000001010000110001011001111111010121122121211112211111222221211221122211222122111111112222111221221211222211111111111111111111111111", "positions_angstrom": [[6.312, 3.653, 17.285], [4.109, 6.675, 7.337], [1.584, 4.051, 7.86], [8.997, 8.664, 11.916], [6.308, 6.363, 11.335], [1.59, 3.539, 10.937], [2.352, 7.379, 5.583], [8.678, 5.124, 7.477], [3.769, 2.02, 9.807], [0.127, 0.145, 9.112], [1.629, 8.667, 6.304], [6.529, 5.122, 17.927], [0.69, 4.335, 12.03], [1.226, 9.391, 9.297], [6.91, 10.281, 12.1], [1.655, 8.47, 7.93], [7.398, 9.168, 8.393], [0.443, 5.242, 13.313], [8.273, 9.969, 11.31], [0.645, 9.078, 13.256], [3.836, 0.393, 6.162], [2.869, 3.189, 7.392], [1.722, 5.331, 14.378], [0.127, 3.354, 7.696], [4.871, 7.125, 11.838], [7.943, 5.652, 6.113], [7.91, 9.407, 5.293], [0.752, 8.438, 10.581], [6.96, 10.434, 7.473], [4.092, 6.324, 10.572], [5.672, 6.67, 7.756], [6.789, 10.482, 5.852], [5.194, 10.15, 5.612], [2.614, 10.08, 9.766], [4.801, 8.765, 11.906], [5.534, 3.272, 6.518], [0.023, 8.172, 12.023], [0.074, 8.82, 5.816], [6.182, 8.06, 8.452], [6.534, 6.389, 6.425], [7.602, 4.289, 5.24], [2.514, 9.981, 5.91], [3.943, 3.288, 6.162], [5.217, 10.33, 9.925], [9.007, 8.393, 6.019], [5.394, 10.25, 11.542], [3.984, 0.674, 7.767], [2.973, 6.073, 6.331], [8.116, 2.613, 7.143], [3.692, 1.853, 5.408], [0.874, 2.12, 10.648], [1.732, 4.29, 9.498], [9.042, 3.619, 7.991], [3.614, 4.779, 5.508], [7.008, 1.477, 5.208], [4.421, 6.506, 13.232], [8.846, 6.849, 5.466], [2.964, 3.328, 11.784], [9.086, 2.709, 9.424], [8.65, 8.45, 7.617], [5.913, 5.393, 8.724], [3.866, 0.494, 9.318], [9.21, 0.78, 11.227], [10.05, 1.465, 10.008], [4.298, 2.609, 11.217], [5.44, 5.366, 10.317], [7.996, 5.041, 18.745], [5.362, 3.818, 10.865], [7.038, 2.917, 5.977], [7.881, 9.601, 9.811], [1.665, 5.462, 7.082], [4.778, 1.223, 11.991], [0.466, 6.04, 24.786], [0.018, 3.993, 19.184], [7.821, 4.487, 20.757], [8.106, 7.782, 22.777], [5.386, 0.786, 22.972], [2.983, 6.457, 16.223], [8.15, 2.53, 24.732], [6.671, 1.104, 18.761], [0.461, 2.541, 24.791], [2.608, 0.764, 20.721], [10.493, 0.808, 17.03], [10.02, 5.703, 18.202], [0.259, 8.695, 19.571], [0.459, 9.543, 24.792], [6.858, 4.281, 24.359], [4.675, 7.878, 20.23], [4.752, 1.871, 16.287], [9.857, 1.578, 18.889], [5.983, 10.18, 16.618], [5.375, 5.46, 19.001], [8.106, 4.279, 22.774], [8.15, 9.527, 24.738], [5.385, 4.286, 22.969], [1.608, 7.792, 24.363], [0.136, 0.788, 22.975], [8.023, 7.575, 20.648], [2.856, 7.798, 22.776], [4.074, 2.356, 21.195], [6.479, 8.35, 19.624], [8.106, 0.778, 22.779], [5.385, 7.789, 22.971], [9.312, 2.808, 20.998], [4.459, 4.356, 20.413], [0.134, 7.791, 22.976], [4.27, 2.537, 23.258], [6.857, 7.782, 24.362], [3.858, 1.109, 19.072], [8.844, 3.09, 16.159], [1.606, 0.791, 24.366], [8.155, 6.026, 24.732], [9.521, 2.536, 23.261], [4.457, 9.842, 21.028], [5.709, 2.534, 24.786], [2.902, 9.543, 24.737], [4.674, 2.906, 13.982], [0.798, 9.658, 17.879], [3.313, 2.557, 17.588], [2.321, 8.153, 17.183], [7.104, 1.733, 16.903], [9.337, 5.988, 20.991], [8.561, 0.345, 16.864], [5.585, 1.164, 20.292], [2.857, 4.289, 22.773], [2.907, 6.041, 24.727], [2.904, 2.544, 24.735], [9.523, 6.035, 23.26], [9.836, 4.5, 14.263], [1.552, 2.001, 17.158], [6.729, 6.048, 21.157], [9.519, 9.538, 23.264], [6.855, 0.781, 24.364], [9.359, 9.126, 20.948], [5.713, 6.035, 24.783], [4.274, 6.038, 23.255], [3.618, 8.138, 18.668], [0.135, 4.286, 22.975], [6.449, 6.314, 16.836], [4.019, 6.159, 21.136], [1.611, 4.289, 24.361], [4.269, 9.538, 23.262], [5.708, 9.534, 24.79], [2.856, 0.795, 22.78], [1.02, 8.122, 15.553], [5.198, 1.77, 14.782], [2.136, 5.202, 15.89], [7.621, 8.398, 16.702], [3.151, 4.064, 16.017], [7.435, 4.673, 14.706], [1.662, 9.59, 20.577], [8.747, 4.438, 15.402], [1.188, 2.163, 20.477], [4.967, 9.615, 15.603], [4.749, 0.245, 14.451], [3.565, 9.435, 16.185], [5.219, 5.356, 14.894], [10.357, 2.628, 19.867], [0.135, 9.079, 14.749], [9.186, 8.655, 14.914], [1.045, 7.073, 18.584], [0.073, 6.677, 12.664], [6.72, 1.706, 14.876], [0.389, 0.024, 15.209], [5.598, 8.349, 15.084], [3.21, 3.863, 19.016], [9.05, 7.57, 18.718], [6.27, 3.173, 20.462], [9.061, 5.622, 16.378], [0.968, 5.039, 16.816]]}, "structure_after_r2SCAN": {"cell_angstrom": [10.5, 10.5, 30.0], "elements": "O O Si O O Si O O O O Si Si O Si O O Si Si Si O Si O O O Si Si O O O O Si Si O O O O Si O O O O O Si O Si Si O Si O O O O Si O O O O O O O O Si O Si Si Si O O Si O O O O O Hf O O O O O O Hf Hf Hf Hf O Hf Hf O O O O O O O Hf O Hf O O O O O O Hf O Hf Hf O O Hf O Hf O O O O O Hf Hf Hf O O Hf O O O Hf O O O Hf Hf O O Hf O O O O Hf Hf O O O P P Pr O O O P O P O O Pr P P O O O O O O O O O O O", "tags": "10011100110111100111001010010100011010000001010000110001011001111111010121122121211112211111222221211221122211222122111111112222111221221211222211111111111111111111111111", "positions_angstrom": [[6.981, 4.238, 17.064], [4.109, 6.675, 7.337], [1.584, 4.051, 7.86], [9.037, 8.79, 11.973], [6.438, 6.459, 11.248], [1.688, 3.692, 10.944], [2.352, 7.379, 5.583], [8.678, 5.124, 7.477], [3.829, 2.109, 9.777], [0.256, 0.319, 9.088], [1.629, 8.667, 6.304], [7.077, 5.695, 17.732], [1.009, 4.765, 11.943], [1.288, 9.497, 9.267], [6.974, 10.425, 12.074], [1.655, 8.47, 7.93], [7.398, 9.168, 8.393], [0.863, 5.632, 13.265], [8.317, 10.051, 11.285], [0.716, 9.523, 13.151], [3.836, 0.393, 6.162], [2.869, 3.189, 7.392], [2.162, 5.965, 14.23], [0.127, 3.354, 7.696], [5.038, 7.243, 11.82], [7.943, 5.652, 6.113], [7.91, 9.407, 5.293], [0.767, 8.618, 10.563], [6.96, 10.434, 7.473], [4.17, 6.374, 10.666], [5.672, 6.67, 7.756], [6.789, 10.482, 5.852], [5.194, 10.15, 5.612], [2.69, 10.133, 9.766], [4.903, 8.876, 11.822], [5.534, 3.272, 6.518], [0.108, 8.462, 12.044], [0.074, 8.82, 5.816], [6.182, 8.06, 8.452], [6.534, 6.389, 6.425], [7.602, 4.289, 5.24], [2.514, 9.981, 5.91], [3.943, 3.288, 6.162], [5.308, 10.457, 9.887], [9.007, 8.393, 6.019], [5.47, 10.369, 11.503], [3.984, 0.674, 7.767], [2.973, 6.073, 6.331], [8.116, 2.613, 7.143], [3.692, 1.853, 5.408], [0.835, 2.328, 10.77], [1.807, 4.336, 9.462], [9.042, 3.619, 7.991], [3.614, 4.779, 5.508], [7.008, 1.477, 5.208], [4.773, 6.76, 13.299], [8.846, 6.849, 5.466], [3.044, 3.38, 11.781], [9.091, 2.776, 9.439], [8.65, 8.45, 7.617], [5.913, 5.393, 8.724], [3.922, 0.573, 9.319], [9.279, 0.832, 11.187], [10.114, 1.585, 10.02], [4.373, 2.693, 11.188], [5.509, 5.43, 10.326], [8.472, 5.759, 18.63], [5.446, 3.888, 10.856], [7.038, 2.917, 5.977], [7.916, 9.594, 9.81], [1.665, 5.462, 7.082], [4.822, 1.314, 11.964], [0.698, 6.924, 24.598], [0.481, 4.839, 19.065], [7.988, 5.371, 20.606], [8.338, 8.665, 22.589], [5.618, 1.67, 22.784], [3.403, 7.276, 16.022], [8.383, 3.413, 24.543], [7.006, 1.834, 18.782], [0.693, 3.424, 24.603], [2.868, 1.576, 20.523], [10.729, 1.629, 16.747], [10.444, 6.442, 18.03], [0.536, 9.566, 19.349], [0.691, 10.426, 24.604], [7.09, 5.164, 24.17], [5.02, 8.72, 20.111], [5.15, 2.661, 16.149], [10.092, 2.509, 18.617], [6.209, 10.89, 16.668], [5.906, 5.896, 18.819], [8.338, 5.162, 22.585], [8.383, 10.41, 24.549], [5.618, 5.169, 22.78], [1.84, 8.675, 24.175], [0.368, 1.672, 22.787], [8.336, 8.448, 20.445], [3.088, 8.681, 22.588], [4.282, 3.208, 21.014], [6.791, 9.158, 19.345], [8.338, 1.661, 22.591], [5.618, 8.673, 22.782], [9.568, 3.709, 20.776], [4.699, 5.146, 20.208], [0.366, 8.674, 22.788], [4.502, 3.42, 23.07], [7.089, 8.665, 24.173], [4.167, 1.918, 18.921], [9.382, 3.324, 16.011], [1.838, 1.674, 24.178], [8.388, 6.909, 24.544], [9.754, 3.419, 23.072], [4.74, 10.675, 20.884], [5.942, 3.418, 24.598], [3.134, 10.426, 24.548], [5.175, 3.404, 13.746], [1.123, 10.5, 17.694], [3.62, 3.275, 17.414], [2.628, 8.869, 17.068], [7.464, 2.228, 16.895], [9.56, 6.846, 20.876], [8.878, 0.816, 16.942], [5.87, 1.987, 20.264], [3.089, 5.172, 22.584], [3.139, 6.924, 24.539], [3.136, 3.428, 24.546], [9.756, 6.918, 23.071], [10.467, 4.722, 14.276], [1.884, 2.712, 16.934], [6.951, 6.995, 20.932], [9.752, 10.421, 23.075], [7.087, 1.664, 24.175], [9.621, 10.018, 20.732], [5.945, 6.918, 24.594], [4.506, 6.921, 23.066], [3.984, 8.84, 18.532], [0.368, 5.169, 22.786], [6.933, 6.849, 16.623], [4.3, 6.977, 20.9], [1.843, 5.172, 24.173], [4.501, 10.422, 23.073], [5.94, 10.418, 24.601], [3.089, 1.678, 22.591], [1.284, 8.799, 15.479], [5.632, 2.348, 14.684], [2.622, 5.988, 15.728], [7.822, 9.089, 16.724], [3.647, 4.847, 15.887], [8.027, 4.926, 14.5], [1.965, 10.382, 20.384], [9.28, 4.71, 15.289], [1.396, 2.883, 20.288], [5.221, 10.306, 15.626], [5.069, 0.878, 14.435], [3.797, 10.256, 16.157], [5.825, 5.632, 14.823], [10.619, 3.47, 19.666], [0.307, 9.656, 14.672], [9.392, 9.186, 14.944], [1.374, 7.904, 18.476], [0.259, 7.024, 12.75], [7.133, 2.186, 14.824], [0.516, 0.646, 14.998], [5.835, 9.028, 15.156], [3.504, 4.651, 18.779], [9.368, 8.306, 18.535], [6.546, 3.931, 20.469], [9.502, 5.857, 16.295], [1.468, 5.858, 16.685]]}, "notes_on_the_results": {"known_limit": "Where our DFT code holds a lanthanide's 4f shell in the core, it uses pslibrary's PAW files with an added f projector. That projector was set by agreement with VASP, so a repeat in VASP isn't wholly independent. "}, "run_times": ["melt and quench of 2 cells with the learned potential PET-MAD, 64 runs (170 atoms): 2,153 to 7,219 s each on 4 vCPUs (AMD EPYC, Intel Xeon).", "r²SCAN relaxation in our DFT code, 128 runs (170 atoms): 154 to 1,458 s each on 16 vCPUs (AMD EPYC, Intel Xeon).", "HSE06 single point in our DFT code, 4 runs (170 atoms): 589 to 889 s each on 16 vCPUs (AMD EPYC, Intel Xeon)."]}